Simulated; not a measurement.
{"formula": "SrLa4Si3O13", "space_group": "P6_3", "property": "large polarons", "method": {"name": "r²SCAN, by Fröhlich's model and Feynman's solution of it, from the band masses, the Born charges and the vibrations at Γ", "program": "dft", "known_error": "In our tests on six simple semiconductors and halides, the electrons' coupling lay within 20% of the value that follows from measurements in five (listed by Devreese, arXiv:cond-mat/0004497) and was half of it in CuCl (whose measured phonon we took from memory), and holes, edges of d or f bands and compounds of Pb, Bi or Po weren't tested."}, "notes": ["Masses are in electron masses, at the polar phonons' energy from each band edge, and α is the Fröhlich coupling. The model leaves out short-range forces, which can trap a carrier whatever its α.", "The remaining notes are on the crystal's structure and ground state.", "The gap in r²SCAN is typically 20 to 30% too narrow, by our tests."], "structure": {"cell": {"a": 9.707, "c": 7.247}, "sites": [["Sr", "2b", "1/3", "2/3", -0.0014], ["La", "2b", "1/3", "2/3", 0.4984], ["La", "6c", 0.0127, 0.2449, 0.7509], ["Si", "6c", 0.03, 0.4003, 0.2489], ["O", "2a", 0, 0, 0.2582], ["O", "6c", 0.0886, 0.3383, 0.0719], ["O", "6c", 0.0898, 0.3449, 0.4314], ["O", "6c", 0.1228, 0.5939, 0.2538], ["O", "6c", 0.1618, 0.6784, 0.7435]], "relaxed_in": "r²SCAN", "starting_structure": "a calculated one from the Materials Project"}, "values": {"electron_frohlich_coupling": 6.08, "electron_polaron_binding_meV": null, "electron_polaron_mass_m_e": null, "hole_frohlich_coupling": 6.82, "hole_polaron_binding_meV": null, "hole_polaron_mass_m_e": null, "mean_longitudinal_polar_phonon_meV": 55}, "ground_state": {"method": "r²SCAN", "program": "dft", "energy_above_hull_meV_per_atom": 0, "magnetic_order": "none"}, "notes_on_the_results": {"notes": ["ε∞ is 3.51 and ε₀ is 15.4, and 1/ε∞ − 1/ε₀, as a mean over directions, is 0.220. The longitudinal polar modes that screen most lie between 37 and 123 meV. One mean stands for them only roughly.", "Electrons, at Γ: the conductivity mass is 9.6, and α uses ⟨√m⟩² = 2.8. Summed over the polar modes, α is 6.08, and with a mean phonon of 55 meV the length √(ħ/2mω) is 4.9 Å. The polaron is bound by 376 meV, and its mass is 70. The polaron's binding and mass count as no value, since so strongly coupled a carrier may well trap itself and hop, which a large polaron's model doesn't describe. Many carriers would lie further from the edge than the band was followed, so the conductivity mass and the polaron's mass are rough.", "Holes, at Γ: the conductivity mass is 2.6, and α uses ⟨√m⟩² = 3.6. Summed over the polar modes, α is 6.82, and with a mean phonon of 55 meV the length √(ħ/2mω) is 4.4 Å. The polaron is bound by 434 meV, and its mass is 76. With the band's anisotropy, the coupling adds to the polaron's mass, to first order, as α = 10.54 would in a round band. By direction and band, the masses run from about 0.94 to 14 or more, so one mass stands for them only roughly. The polaron's binding and mass count as no value, since so strongly coupled a carrier may well trap itself and hop, which a large polaron's model doesn't describe. Many carriers would lie further from the edge than the band was followed, so the conductivity mass and the polaron's mass are rough.", "Each band within 0.12 eV of an edge is calculated out to 0.4 Å⁻¹ from it, and interpolated smoothly between the calculated directions. The conductivity mass is from the carriers' mean squared speed in those bands, by Boltzmann's weights. Their kT is set to two fifths of the phonons' energy, so that a parabolic band's current would be carried at that energy.", "For the coupling and the range of masses, a band is taken as a parabola in each direction, which understates α and the polaron's mass where it flattens further out. Where it doesn't reach the phonons' energy, the parabola is fitted where it comes nearest to that, and is rough. In the coupling, a split-off band counts by its Boltzmann factor at 300 K, or is left out if it's over 0.04 eV away and flat in some direction. A polaron's mass is the conductivity mass times the factor that Feynman's whole solution gives for the ellipsoid that best fits its band."]}, "run_times": {"this_property": ["r²SCAN DFPT Γ-point phonons, permittivity and Born charges with their ground state (42 atoms, 36 k-points, further k-points of its own for the field's response): 4.0 min on 16 vCPUs (Intel Xeon 6975P-C).", "r²SCAN single point with band energies (42 atoms, 36 k-points, bands at 49 k-points): 37 s on 16 vCPUs (Intel Xeon).", "Together these used 74 vCPU-minutes."]}}